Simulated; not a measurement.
{"formula": "Ba2NiBiN", "space_group": "P4/mmm", "property": "orbital make-up of the electronic states", "method": {"name": "r²SCAN+rVV10, with Löwdin's projections of the states", "program": "our DFT code", "known_error": "In our tests on 61 crystals, our DFT code and VASP agreed within 0.05 eV on a centre and 1 point on a share nine times in ten, but another choice of orbitals often changes a share by 10 to 60% of itself, and typically moves a centre by 0.1 eV, or by 0.3 for an early metal's d and 0.7 for a metal's p."}, "notes": ["Our DFT code projects the states on free atoms' orbitals, made orthogonal by Löwdin's method, and our own script averages over energy, so counts and shares are approximate.", "A shell's centre is the mean energy of the middle 80% of its filled states, over all its element's atoms, and its marks are the means around their 10% and 90% points. Its count includes its share of the bonds, so a formally empty shell has one too.", "What a shell has below the lowest energy that is counted, as in the 2s bands of N, O and F, is left out, so its count can be short.", "Energies are from the Fermi level, and states are counted down to −12 eV, or −17 for Ba 5p and Bi 6s. A shell may have gaps between its marks, so its centre is a mean and needn't be a level. Weight in a distant band can pull a mark far out, and the centre too.", "Densities of states are of both spins, and are converged to about 5%, except beside narrow peaks and in dips. Those at the Fermi level are averaged over about 0.1 eV, so beside a steep edge they take in its tail.", "The rest of the states lies in shells that aren't named, such as most elements' outer s, or in no orbital, as between the atoms. Most metals' empty p shells aren't projected on, so their neighbours' counts and shares take in part of that weight.", "The empty d shell of Ba is projected on for the shares, and not for the counts.", "The d shell of Ba is wide enough to take in part of the neighbours' states, so its weight at the Fermi level can be too high.", "These states are calculated without spin–orbit coupling, which would split Ba 5p and Bi 6p."], "structure": {"cell": {"a": 6.087, "c": 3.534}, "sites": [["Ba", "2e", 0, 0.5, 0.5], ["Ni", "1a", 0, 0, 0], ["Bi", "1c", 0.5, 0.5, 0], ["N", "1b", 0, 0, 0.5]], "relaxed_in": "r²SCAN+rVV10", "starting_structure": "a calculated one from the Alexandria database"}, "values": {"filled_shells": {"Ba 5p": {"electrons_per_atom": 6.0, "centre_eV": -13.86, "lower_mark_eV": -14.8, "upper_mark_eV": -13.1}, "Ni 3d": {"electrons_per_atom": 8.6, "centre_eV": -2.06, "lower_mark_eV": -4.3, "upper_mark_eV": -1.0}, "Bi 6s": {"electrons_per_atom": 1.8, "centre_eV": -10.28, "lower_mark_eV": -11.8, "upper_mark_eV": -9.4}, "Bi 6p": {"electrons_per_atom": 4.4, "centre_eV": -1.82, "lower_mark_eV": -2.9, "upper_mark_eV": -0.7}, "N 2p": {"electrons_per_atom": 4.4, "centre_eV": -3.69, "lower_mark_eV": -5.7, "upper_mark_eV": -1.2}}, "states_at_the_fermi_level_per_eV_per_atom": 0.33, "mean_states_per_eV_per_atom_in_ranges_from_the_fermi_level": {"−1.5 to 0 eV": 0.62, "−0.3 to 0 eV": 0.34, "0 to 0.3 eV": 0.35, "0 to 1.5 eV": 0.42}, "shares_at_the_fermi_level_percent": {"Ni 3d": 37, "N 2p": 23, "Ba 5d": 19, "Bi 6p": 15, "Bi 6s": 1, "the rest": 5}, "states_at_the_fermi_level_per_eV_per_atom_of_its_element": {"Ba 5d": 0.16, "Ni 3d": 0.61, "Bi 6s": 0.011, "Bi 6p": 0.25, "N 2p": 0.37}}, "ground_state": {"method": "r²SCAN+rVV10", "program": "our DFT code", "energy_above_hull_meV_per_atom": 94, "magnetic_order": "none"}, "notes_on_the_results": {"notes": ["Within 1.5 eV of the Fermi level the density of states, per eV and atom and averaged over about 0.1 eV, is highest (1.62) at the lower end of that range. Within 1.5 eV of the Fermi level it is lowest (0.29) at +0.95 eV."]}, "run_times": {"this_property": ["Our DFT code, r²SCAN+rVV10 single point with density of states, 2 runs (5 atoms, 360 k-points, 2,299-point k-mesh for the density of states): 35 s each on 4 vCPUs (AMD EPYC).", "Of these, the runs added for the analysis of the shells (methods run: r²SCAN+rVV10) used 2.3 vCPU-minutes.", "Of these, the runs added for the analysis of the Fermi level (methods run: r²SCAN+rVV10) used 2.3 vCPU-minutes.", "A calculation may also rest on runs that weren't added for it."]}}